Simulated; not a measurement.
{"formula": "Cs2VBr4", "space_group": "I4/mmm", "property": "effective masses", "method": {"name": "r²SCAN+U+rVV10 without spin–orbit coupling or phonons, as the bare bands' conductivity masses, averaged over each edge's carriers at 300 K", "program": "The DFT code and BoltzTraP2 26.3.1"}, "notes": ["A carrier's mass is the harmonic mean over directions.", "The distance to the next band is the least at one k-point, among the states within 0.1 eV of the edge.", "The moments are held in their order, which a real crystal may have lost at 300 K. Another order, even of nearly the same energy, can halve or double a heavy mass.", "Values are capped at 50 mₑ. A heavier mass is only rough, and the interpolation's noise can make it far too light.", "These masses can depend strongly on the U, and with the same U two codes differed by a quarter in one of our tests. Real carriers in such a crystal may hop as small polarons, which are left out.", "The remaining notes are on the crystal's structure and ground state.", "In our tests on five chlorides and bromides, the gap in r²SCAN with a U was up to 1.5 eV too narrow.", "r²SCAN+U+rVV10 can choose the wrong magnetic order, or give one to a crystal that really has none."], "caution": "Some of these results are doubtful; see the notes after them.", "structure": {"cell": {"a": 5.315, "c": 17.538}, "sites": [["Cs", "4e", 0, 0, 0.3567], ["V", "2a", 0, 0, 0], ["Br", "4c", 0, 0.5, 0], ["Br", "4e", 0, 0, 0.1522]], "relaxed_in": "r²SCAN+U+rVV10 (U = 1 eV on V)", "starting_structure": "a calculated one from the Alexandria database"}, "values": {"electron_mass_mₑ": 1.5, "electron_masses_by_direction_mₑ": {"in the ab plane": 1.0, "along c": "over 50"}, "electron_density_of_states_mass_mₑ": 3.2, "effective_density_of_conduction_states_at_300_K_per_cm3": 1.4e+20, "distance_to_the_next_conduction_band_of_its_spin_eV": 0.19, "hole_mass_mₑ": 9.7, "hole_masses_by_direction_mₑ": {"in the ab plane": 6.7, "along c": "over 50"}, "hole_density_of_states_mass_mₑ": 9.9, "effective_density_of_valence_states_at_300_K_per_cm3": 7.8e+20, "distance_to_the_next_valence_band_of_its_spin_eV": 0.0}, "ground_state": {"method": "r²SCAN+U+rVV10", "program": "dft", "energy_above_hull_meV_per_atom": 38, "magnetic_order": "antiferromagnetic"}, "notes_on_the_results": {"notes": ["Electrons: 1.03 mₑ in the ab plane and over 53000 along c, with a harmonic mean of 1.54. Their density-of-states mass, with all bands and valleys, is 3.20 mₑ. At the edge's own wavevector, the next band of its spin lies 0.28 eV higher. Among the states within 0.1 eV of the edge, that vertical distance falls to about 0.19 eV.", "Holes: 6.67 mₑ in the ab plane and 110 along c, with a harmonic mean of 9.72. Their density-of-states mass, with all bands and valleys, is 9.89 mₑ. At the edge's own wavevector, the next band of its spin lies 0.09 eV lower. Among the states within 0.1 eV of the edge, that vertical distance falls to zero.", "The magnetic cell is twice as large as the crystal's primitive cell. That folds the bands, so the next band can be the same one, brought from another wavevector."], "on_the_method": {"known_error": "We have no test on magnets or on bands as narrow as its holes', whose masses depend strongly on the functional and the U, and whose real carriers often hop as small polarons."}}, "run_times": {"this_property": ["r²SCAN+U+rVV10 single point with band energies, 6 runs (14 atoms, 128 k-points, spin-polarised): from 20 s (bands at 2 k-points) to 2.6 min (bands at 320 k-points) on 16 vCPUs (Intel Xeon), summing to 8.0 min.", "BoltzTraP2, band interpolation and Boltzmann transport (14 atoms, 10 bands, 424 irreducible k-points): 4 s on 4 vCPUs (AMD EPYC).", "Together these used 2.1 vCPU-hours."]}}